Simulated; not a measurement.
{"formula": "CaZnSi2O6", "space_group": "C2/c", "property": "point defect", "of": {"defect": "P on Si's site"}, "method": {"name": "r²SCAN supercell at one k-point, searched from several starting structures in PBEsol, corrected for its size, and set against HSE06's band edges", "program": "VASP 6.6.1, with our DFT code for the band edges and the permittivity, and pydefect 0.10.1 for the correction", "known_error": "Twenty donors' levels were 0.15 eV from measured ones on average, but the seven deeper than 0.1 eV were 0.4 off and the worst 1.4; formation energies were 0.5 eV off for Schottky and Frenkel pairs, nearly all in halides, and a like calculation of neutral oxygen vacancies was 0.8 eV off."}, "notes": ["Charges from +1 to −1 were calculated, in a supercell of 80 atoms whose images lie 9.8 Å apart. There, at one mean-value k-point, away from Γ, VASP relaxed twelve defect structures with PBEsol, and then, with r²SCAN, the best at each charge that the defect held. A relaxation stops, often at its first step in the second functional, once it is predicted to gain under 4 meV more in the first or 8 meV in the second, and that gain is counted. One that runs out of steps may have up to 50 meV left. The size correction (after Kumagai and Oba) uses a static permittivity of 8.1 to 10.8 by axis.", "The remaining notes are on the crystal's structure and ground state.", "The gap in r²SCAN is typically 20 to 30% too narrow, by our tests."], "caution": "Some of these results are doubtful; see the notes after them.", "structure": {"cell": {"a": 9.815, "b": 8.95, "c": 5.256, "beta": 105.93}, "sites": [["Ca", "4e", 0, 0.2009, 0.25], ["Zn", "4e", 0, 0.5943, 0.25], ["Si", "8f", 0.2136, 0.0927, 0.7699], ["O", "8f", 0.1164, 0.4111, 0.1439], ["O", "8f", 0.1396, 0.2492, 0.6775], ["O", "8f", 0.1499, 0.0186, 0.005]], "relaxed_in": "r²SCAN", "starting_structure": "a measured one from the Crystallography Open Database"}, "values": {"host_band_gap_eV": 6.17, "stable_charges": [1, -1], "transition_levels": [{"charges": "+1/-1", "above_valence_band_eV": 4.64, "below_conduction_band_eV": 1.53}], "formation_energy_with_fermi_level_at_valence_band_top_eV": {"+1": -2.46, "-1": 6.83}, "formation_energy_with_fermi_level_in_mid_gap_eV": 0.63, "growth_for_these_energies": {"favours_the_defect": "most", "chemical_potentials_from_elements_at_0_K_eV": {"P": -0.95, "Si": -2.29}, "in_equilibrium_with": ["the phases into which the crystal would decompose, in its place", "elemental Zn", "solid SiO₂ from the Materials Project", "solid CaSiO₃ from the Materials Project", "solid Zn₂SiO₄ from the Materials Project", "solid Ca₃(PO₄)₂ from the Materials Project"]}}, "ground_state": {"method": "r²SCAN", "program": "our DFT code", "energy_above_hull_meV_per_atom": 10, "magnetic_order": "none"}, "notes_on_the_results": {"notes": ["Aligned by the mean electrostatic potential, HSE06's valence-band top lies 0.92 eV below r²SCAN's, and its conduction-band bottom 0.29 eV above r²SCAN's, whose gap is 4.97 eV with the supercell's settings. Unless it is said below, a deep level stays put while those edges move, so its depth changes by that edge's shift.", "The level (+1/−1) takes more than one electron at once (negative U), and there the charge 0 lies 0.24 eV higher with its electron self-trapped (and its self-interaction taken out).", "At a charge of +1, it has 4 O at 1.50 to 1.60 Å, where Si had 4 O at 1.59 to 1.69 Å. At a charge of −1, it has 3 O at 1.53 to 1.67 Å, where Si had 4 O at 1.59 to 1.69 Å (of which 1 O is now 3.04 Å away), and lies 1.1 Å off the site.", "These energies put the crystal 10 meV per atom above its competing phases of other formulas, which is within the functional's error, so it is taken as level with them, which narrows the chemical potentials' range or fixes them.", "The following capture's numbers are only for information, and aren't settled, since one of its two states is never stable. At a charge of 0 the defect can capture a hole from the valence-band top, which frees 4.88 eV. The atoms then move, by 4.1 amu^½ Å in mass-weighted distance, and give 3.31 eV to phonons, so the emission peaks at 1.57 eV. Of that relaxation, 0.46 eV is the correction for the cell's size, mostly for the ions' polarisation beyond it. The motion and its forces are only those within the cell. By the forces that set off that motion, the phonons' mean energy is 63 meV, and so the Huang–Rhys factor is 52. That makes the band 1.08 eV wide at half its height in the cold, and 1.18 eV at 300 K. The two states' parabolas cross 0.19 eV up, which is the classical barrier to capture without light. Any error in HSE06's gap passes into these energies. This capture is at the level (+1/0), 4.88 eV above the valence-band top and 1.29 eV below the conduction-band bottom. That isn't among the levels above, since the state at a charge of 0 misses being stable by 0.24 eV where it comes nearest. In that state the electron traps itself. 32% of its orbital is on one P, with 51% in all on three O nearby. The P's 4 bonds to O, of 1.50 to 1.60 Å, lengthen by between 0.04 and 0.17 Å. The P moves 0.23 Å relative to those neighbours.", "With the Fermi level at the valence-band top, the formation energy is 2.42 eV at a charge of 0. By these runs that charge is never stable.", "O₂ is taken as no richer than at 1000 K and 1 bar, and all else is at 0 K. With the Fermi level less than 2.46 eV above the valence-band top its energy is below zero, so it would form until it had pushed the Fermi level back.", "Only the nearest neighbours are listed, so longer bonds may be left out. HSE06 often makes so wide a gap too narrow, by a few tenths of an eV or, in the widest, by over 2 eV, so levels may lie further from one edge or both than is given, and one just inside the true gap may be missed. The edges' error also passes into the formation energies of charged states, and of those with a shallow or localised carrier."]}, "run_times": {"this_property": ["Our DFT code, r²SCAN single point (20 atoms, 45 k-points): 12 s on 4 vCPUs (AMD EPYC).", "Our DFT code, HSE06 single point with band energies (20 atoms, 30 k-points, bands at 2 k-points): 49 s on 16 vCPUs (AMD EPYC).", "Our DFT code, r²SCAN single point with band energies (20 atoms, 90 k-points, bands at 4 k-points): 29 s on 4 vCPUs (AMD EPYC).", "Our DFT code, r²SCAN DFPT Γ-point phonons, permittivity and Born charges with their ground state (20 atoms, 45 k-points, further k-points of its own for the field's response): 28 s on 16 vCPUs (AMD EPYC).", "pydefect, finite-size charge corrections, 16 runs: 2 to 4 s each on 4 vCPUs (AMD EPYC), summing to 42 s.", "Its runs, timed or not, include those on the perfect crystal, and any on an element, but not those behind its hull of competing phases."]}}